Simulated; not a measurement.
{"formula": "K2Se2", "space_group": "P-62m", "property": "orbital make-up of the electronic states", "method": {"name": "r²SCAN+rVV10, with Löwdin's projections of the states", "program": "our DFT code", "known_error": "In our tests on 61 crystals, our DFT code and VASP agreed within 0.05 eV on a centre and 1 point on a share nine times in ten, but another choice of orbitals often changes a share by 10 to 60% of itself, and typically moves a centre by 0.1 eV, or by 0.3 for an early metal's d and 0.7 for a metal's p."}, "notes": ["Our DFT code projects the states on free atoms' orbitals, made orthogonal by Löwdin's method, and our own script averages over energy, so counts and shares are approximate.", "A shell's centre is the mean energy of the middle 80% of its filled states, over all its element's atoms, and its marks are the means around their 10% and 90% points. Its count includes its share of the bonds, so a formally empty shell has one too.", "Energies are from the valence-band top, and states are counted down to −17 eV. A shell may have gaps between its marks, so its centre is a mean and needn't be a level. Weight in a distant band can pull a mark far out, and the centre too.", "The shares of the highest filled and the lowest empty state are means over any states that are degenerate with them. Those within 0.3 eV can differ, since a flatter band nearby can outweigh that state.", "The rest of the states lies in shells that aren't named, such as most elements' outer s, or in no orbital, as between the atoms. Most metals' empty p shells aren't projected on, so their neighbours' counts and shares take in part of that weight.", "These states are calculated without spin–orbit coupling, which would split Se 4p."], "caution": "The crystal's structure or ground state is in some doubt; see the notes after the results.", "values": {"filled_shells": {"K 3p": {"electrons_per_atom": 6.0, "centre_eV": -13.6, "lower_mark_eV": -13.9, "upper_mark_eV": -13.3}, "Se 4p": {"electrons_per_atom": 4.8, "centre_eV": -1.81, "lower_mark_eV": -4.0, "upper_mark_eV": -0.3}}, "shares_within_0.3_eV_of_the_valence_band_top_percent": {"Se 4p": 97, "the rest": 3}, "shares_within_0.3_eV_of_the_conduction_band_bottom_percent": {"Se 4p": 77, "the rest": 23}, "shares_of_the_highest_filled_state_percent": {"Se 4p": 98, "the rest": 2}, "shares_of_the_lowest_empty_state_percent": {"Se 4p": 69, "the rest": 31}}, "structure": {"cell": {"a": 8.842, "c": 5.995}, "sites": [["K", "3f", 0.3146, 0, 0], ["K", "3g", 0.6489, 0, 0.5], ["Se", "2e", 0, 0, 0.2994], ["Se", "4h", "1/3", "2/3", 0.2019]], "relaxed_in": "r²SCAN+rVV10", "starting_structure": "a calculated one from the Materials Project"}, "ground_state": {"method": "r²SCAN+rVV10", "program": "our DFT code", "energy_above_hull_meV_per_atom": 0, "magnetic_order": "none"}, "notes_on_the_results": {"notes": ["The highest energy at which K 3p holds most of the states is −12.87 eV, and the next band begins 1.85 eV above that.", "The remaining notes are on the crystal's structure and ground state.", "At its size, the gap in r²SCAN+rVV10 is typically 20 to 40% too narrow, by our tests, and can be under half the real one."]}, "run_times": {"this_property": ["Our DFT code, r²SCAN+rVV10 single point with density of states (12 atoms, 80 k-points, 640-point k-mesh for the density of states): 52 s on 16 vCPUs (AMD EPYC)."]}}